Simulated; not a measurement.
{"formula": "YAu2Ga", "space_group": "P6_3/mmc", "property": "surface energy and work function", "of": {"face": "(1 0 -1 2)", "termination": "half a plane of Au, with YAu at 1.00 Å beneath it as cut"}, "method": {"name": "r²SCAN on a slab", "program": "dft", "known_error": "In our r²SCAN tests, work functions were 0.2 eV too low on average and up to 0.7 (37 faces of 16 crystals), and five elements' mean surface energies within 21% of measurement; compounds' are untested."}, "notes": ["The surface stress is rough: in our test on one face of a metal, it went from 0.8 to 1.9 N/m with the mesh and the thickness.", "The cut leaves half of one plane on each side, and a face that ends in a whole plane can have very different values.", "The slab is bare and stoichiometric. A learned potential (PET-OMat) chose its cut and starting positions, from which r²SCAN relaxed it. A reconstruction may have been missed, and no other thickness was tried.", "The values leave out spin–orbit coupling."], "caution": "Some of these results are doubtful; see the notes after them.", "structure": {"cell": {"a": 4.533, "c": 9.064}, "sites": [["Y", "2c", "1/3", "2/3", 0.25], ["Au", "4f", "1/3", "2/3", 0.5875], ["Ga", "2a", 0, 0, 0]], "relaxed_in": "r²SCAN", "starting_structure": "a calculated one from the Alexandria database", "slab": {"atoms": 64, "thickness_A": 11.9, "surface_cell": {"a": 4.53, "b": 23.98, "gamma": 90.0}}}, "values": {"surface_energy_J_per_m2": 1.12, "work_function_eV": 3.89, "tensile_surface_stress_averaged_over_directions_N_per_m": 0.5, "outer_atoms_move_out_from_slab_middle_A": {"Au": {"least": -0.37, "greatest": -0.21}}}, "ground_state": {"method": "r²SCAN", "program": "dft", "energy_above_hull_meV_per_atom": 17, "magnetic_order": "none"}, "notes_on_the_results": {"notes": ["Relaxing moves Ga atoms by up to 1.5 Å, so the values are of a face that has rearranged, and may no longer end as it was cut.", "The cut breaks 14.7 Y–Au (3.00 to 3.06 Å), 11.0 Y–Ga (3.46 Å), 9.2 Au–Ga (2.73 Å) and 7.4 Au–Au (2.95 to 3.06 Å) bonds per nm², for the two new faces together.", "Another cut of this face gives 1.13 J/m², as the mean of its two sides."]}, "run_times": {"this_property": ["The learned potential PET-OMat, first guess at the structure, which DFT may not use (8 atoms): 7 s on 4 vCPUs (AMD EPYC).", "The learned potential PET-OMat, screening and relaxations of candidate slabs, 4 runs (at most 112 atoms): from 41 s (1 face) to 6.5 min (13 faces) on 16 vCPUs (AMD EPYC), summing to 10 min.", "r²SCAN relaxation in a fixed cell, 7 runs (cell with vacuum): from 16 s (16 atoms, 64 k-points, 4 steps) to 1.9 min (64 atoms, 16 k-points, 7 steps) on 16 vCPUs, summing to 6.5 min.", "r²SCAN single point, 10 runs: from 10 s (16 atoms, 144 k-points, cell with vacuum) to 2.4 min (48 atoms, 36 k-points, cell with vacuum) on 16 vCPUs, summing to 9.9 min.", "r²SCAN single point, 3 runs (8 atoms): from 28 s (1,152 k-points) to 2.2 min (1,320 k-points) on 4 vCPUs (Intel Xeon), summing to 4.0 min.", "Together these used 7.3 vCPU-hours.", "These runs were for 7 cuts of its faces together."]}}